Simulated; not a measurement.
{"formula": "Y2Ni3RuGa4", "space_group": "P-4m2", "property": "electric field gradients and quadrupole couplings", "method": {"name": "r²SCAN", "program": "our DFT code", "known_error": "In our tests on 74 crystals, 83 quadrupole couplings of various elements lay typically 10% from the measured ones, and within 25% four times in five, though small ones can be far off."}, "notes": ["The gradients are for atoms at rest. Vzz is the tensor's principal value of largest size. A coupling is the size of eQVzz/h, for the isotope's tabulated quadrupole moment Q (Stone, IAEA, INDC(NDS)-0833, 2021). A site's number counts its element's sites in the structure's order."], "caution": "Some of these results are doubtful; see the notes after them.", "structure": {"cell": {"a": 4.138, "c": 9.577}, "sites": [["Y", "2g", 0, 0.5, 0.2438], ["Ni", "1a", 0, 0, 0], ["Ni", "2g", 0, 0.5, 0.6242], ["Ru", "1b", 0.5, 0.5, 0], ["Ga", "1c", 0.5, 0.5, 0.5], ["Ga", "1d", 0, 0, 0.5], ["Ga", "2g", 0, 0.5, 0.8678]], "relaxed_in": "r²SCAN", "starting_structure": "a calculated one from the Alexandria database"}, "values": {"sites": {"Y": {"Vzz_1e21_V_per_m2": -0.82, "asymmetry": 0.34}, "Ni1": {"Vzz_1e21_V_per_m2": 2.1, "asymmetry": 0.0, "isotope": "61Ni", "quadrupole_coupling_size_MHz": 8.23, "highest_NQR_line_MHz": 4.12}, "Ni2": {"Vzz_1e21_V_per_m2": -0.38, "asymmetry": 0.14, "isotope": "61Ni", "quadrupole_coupling_size_MHz": 1.49, "highest_NQR_line_MHz": 0.746}, "Ru": {"Vzz_1e21_V_per_m2": 6.49, "asymmetry": 0.0, "isotope": "101Ru", "quadrupole_coupling_size_MHz": 72.2, "highest_NQR_line_MHz": 21.6}, "Ga1": {"Vzz_1e21_V_per_m2": -1.66, "asymmetry": 0.0, "Vzz_axis": "along c", "isotope": "69Ga", "quadrupole_coupling_size_MHz": 6.87, "highest_NQR_line_MHz": 3.43}, "Ga2": {"Vzz_1e21_V_per_m2": -1.31, "asymmetry": 0.0, "Vzz_axis": "along c", "isotope": "69Ga", "quadrupole_coupling_size_MHz": 5.4, "highest_NQR_line_MHz": 2.7}, "Ga3": {"Vzz_1e21_V_per_m2": 3.02, "asymmetry": 0.18, "Vzz_axis": "at right angles to c", "isotope": "69Ga", "quadrupole_coupling_size_MHz": 12.5, "highest_NQR_line_MHz": 6.28}}}, "ground_state": {"method": "r²SCAN", "program": "our DFT code", "energy_above_hull_meV_per_atom": 9, "magnetic_order": "none"}, "notes_on_the_results": {"notes": ["By Löwdin's projections, Ga1's p orbital along the axis of Vzz holds 0.88 electrons, and the two across it 0.78 each on average; Ga2's p orbital along the axis of Vzz holds 0.89 electrons, and the two across it 0.78 each on average; Ga3's p orbital along the axis of Vzz holds 0.87 electrons, and the two across it 0.84 each on average. These counts move charge from anions to cations, so they compare only between sites with like neighbours, and to about 0.03 electron. In our tests an imbalance of under 0.2 electron followed the gradient poorly.", "The gradient at Ni1 and Ni2 is less sure than the known error says. In our repeats of gradients over 0.3 × 10²¹ V/m² that passed our other checks, our DFT code's and VASP's sizes differed by over a quarter at 17 of 48 sites of Ni and 12 of 44 of Ir, against 4% of all others.", "At Y, Ni1, Ni2 and Ru, a coarser mesh of k-points may change the gradient by up to a quarter, or by 0.04 × 10²¹ V/m² where it is small."]}, "run_times": {"this_property": ["Our DFT code, r²SCAN single point with electric field gradients (10 atoms, 2,352 k-points): 42 s on 16 vCPUs (AMD EPYC).", "Our DFT code, r²SCAN single point with electric field gradients (10 atoms, 1,152 k-points): 65 s on 4 vCPUs (AMD EPYC).", "Our DFT code, r²SCAN single point (10 atoms, 576 k-points): 63 s on 4 vCPUs (AMD EPYC).", "Together these used 20 vCPU-minutes."]}}